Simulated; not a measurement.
{"property": "adsorption energy", "adsorbate": "Ta(NMe2)5", "adsorbate_name": "pentakis(dimethylamido)tantalum", "adsorbate_formula": "C10H30N5Ta", "surface": "bare monoclinic ZrO₂(-111)", "series": ["Adsorption of compounds of Ta on bare monoclinic ZrO₂(-111), changing the ligands", "Adsorption of Ta(NMe2)5 on bare oxides, changing the oxide", "Adsorption of Ta(NMe2)5 on monoclinic ZrO₂(-111), changing how the surface is ended"], "definition": "The energy of the slab with one adsorbate, less those of the relaxed clean slab and the free adsorbate, so that a negative one means binding. It has no zero-point, thermal or spin–orbit term.", "method": "Plane-wave PAW DFT, with a dipole correction and Gaussian smearing of 0.01 eV, extrapolated to none. r²SCAN+rVV10 relaxed the slabs at a cutoff of 570 eV with the Γ point. rev-vdW-DF2, RPBE-D3, HSE06-D3 and ωB97M-V are self-consistent single points on those structures, at 510 eV (570 for ωB97M-V). D3 is the dftd3 library's, with zero damping for RPBE and Becke–Johnson damping for HSE06. The free adsorbate is in a box, at Γ, relaxed from a conformer that the learned potential OrbMol chose. The DFT code's cutoffs are the middle of a smooth edge, and its single points have its search for lower electronic states. The slab's runs have no spin, and that with the adsorbate was tested for a magnetic state.", "slab": "The slab was cut from the bulk crystal, with 3 trilayers, of which the lowest is held. Its back is bare and relaxed. Its cell has 72 O and 36 Zr, and one adsorbate on one side, which is 0.75 per nm².", "search": "The learned potential PET-MAD with D3 and another learned potential proposed poses from 240 starts and 48 further moves. DFT took a few steps in 10 trials, and went on to relax 4. The search was for the whole molecule, and didn't look for its reactions, whose products may lie much lower. Starts were put in contact, so a barrier may lie between the gas and a structure here.", "known_errors": "Against 25 measured energies of small molecules on bare MgO, TiO₂ and ZnO, r²SCAN+rVV10 passed our check. It missed them by 0.12 eV on average (20% of their mean), always binding too strongly, and changes between like cases by 0.08 eV (23%). The other methods' errors in the energies were 9% in rev-vdW-DF2, 17% in RPBE-D3, 24% in HSE06-D3 and 19% in ωB97M-V. None of those adsorbates had Ta, so this case counts as unchecked. In 76 adsorptions of molecules on silicon and, less often, its oxide and nitride, mostly weak ones, the mean differences from our values corrected to CCSD(T) were 8% (0.05 eV) for r²SCAN+rVV10, 10% for rev-vdW-DF2, 12% for ωB97M-V, 15% for RPBE-D3 and 17% for HSE06-D3. In 70 random cases, two searches that were at least as thorough as this one differed by over 0.05 eV in five (by up to 1.2 eV, or about 50%), and in a sixth only one of them found a minimum with the molecule whole. So a lower structure is missed in a few per cent or more. In 25 cases, 1.3 to 2 times the area moved the energy by 0.02 eV on average (1%), and 0.19 at most. In 27 cases on nine crystalline faces, a slab half as thick again moved it by 0.01 eV on average (1%) and 0.08 at most, but on rutile TiO₂(110) the thickness moved it by up to 0.3 eV (12%).", "doubts": ["Some of these results are doubtful; see the notes after them."], "adsorption_energy_eV": {"r²SCAN+rVV10": -2.38, "rev-vdW-DF2": -1.82, "RPBE-D3": -1.87, "HSE06-D3": -2.69, "ωB97M-V": -2.74}, "agreement": "The 5 functionals agree on the sign. They span 0.92 eV, or 39% of r²SCAN+rVV10's value.", "in_r²SCAN+rVV10": {"geometry": {"about": "A bond here is a distance within 0.4 Å of the sum of two covalent radii, or 0.3 Å with H.", "binding": "Its Ta is bonded to 1 O of the surface; 2 of its N are each bonded to 1 Zr of the surface.", "bonds_to_the_surface": {"adsorbate Ta (which had bonds to 5 N) to surface O (which had bonds to 2 Zr)": {"ang": [1.98], "bond_index_ICOBI": [0.78]}, "adsorbate N (which had bonds to 2 C and 1 Ta) to surface Zr (which had bonds to 6 O)": {"ang": [2.34, 2.36], "bond_index_ICOBI": [0.47, 0.47]}}, "height_of_its_lowest_N_over_the_outermost_O_ang": 1.29, "its_most_changed_bonds_free_and_adsorbed_ang": {"Ta–N": [[2.027, 2.451], [2.042, 2.433], [1.985, 2.036], [2.042, 2.02]], "C–N": [[1.444, 1.483], [1.445, 1.482], [1.448, 1.479], [1.453, 1.472]], "C–H": [[1.1, 1.085], [1.088, 1.098], [1.091, 1.081], [1.091, 1.1]]}, "largest_move_in_the_slab_but_for_H_ang": {"O": 0.26}, "shortest_distance_to_its_periodic_images_ang": 4.19}, "parts_of_the_energy_eV": {"straining_the_slab": 1.52, "straining_the_adsorbate": 3.93, "between_its_periodic_images_without_the_slab": -0.03, "joining_the_two_in_those_shapes": -7.8}, "rVV10's_term_within_the_whole_eV": -1.23, "bader_charges_e": {"net_on_the_adsorbate's_atoms": 0.02, "at_its_closest_bonds_before_and_after": {"adsorbate Ta (which had bonds to 5 N)": [2.64, 2.75], "surface O (which had bonds to 2 Zr)": [-1.21, -1.3], "adsorbate N (which had bonds to 2 C and 1 Ta)": [-1.21, -1.23], "surface Zr (which had bonds to 6 O)": [2.65, 2.67]}}, "dipole_of_the_free_adsorbate_debye": 0.68, "shift_of_the_vacuum_level_on_adsorption_eV": -0.89, "other_relaxed_structures": [{"binding": "Its Ta is bonded to 1 O of the surface; 1 of its N is bonded to 1 Zr of the surface; 1 of its H is bonded to 1 Zr of the surface.", "closest_bonds": ["adsorbate Ta (which had bonds to 5 N) to surface O (which had bonds to 2 Zr), 2.08 Å", "adsorbate N (which had bonds to 2 C and 1 Ta) to surface Zr (which had bonds to 6 O), 2.35 Å"], "energy_from_the_same_zero_eV": -2.14}, {"binding": "It is split into C8H24N4Ta (bonded to the surface's O and Zr) and C2H6N (bonded to the surface's Zr). Within the adsorbate 1 Ta–N bond opened.", "energy_from_the_same_zero_eV": -1.94}], "structure": {"about": "In Å, from the slab's nearest atom, with z along the outward normal.", "cell_ang": [[11.97, 0.0, 0.0], [-4.981, 11.115, 0.0], [0.0, 0.0, 33.0]], "adsorbate": ["Ta -0.42 -0.51 1.87", "C 0.73 1.57 3.91", "N 0.71 0.99 2.58", "C 1.75 1.62 1.79", "H 0.55 2.65 3.86", "H -0.03 1.11 4.54", "H 1.71 1.43 4.38", "H 1.81 1.18 0.80", "H 2.73 1.51 2.27", "H 1.57 2.71 1.70", "C -3.57 1.13 1.44", "N -2.10 1.17 1.32", "C -1.71 2.46 1.93", "H -4.01 2.05 1.05", "H -3.92 1.04 2.47", "H -3.99 0.28 0.90", "H -0.70 2.74 1.62", "H -1.72 2.42 3.03", "H -2.40 3.25 1.62", "C 1.58 -2.85 1.41", "N 1.15 -1.74 2.20", "C 2.19 -1.47 3.19", "H 1.63 -3.80 1.96", "H 2.59 -2.66 1.03", "H 0.89 -2.97 0.57", "H 1.86 -0.74 3.93", "H 3.10 -1.11 2.70", "H 2.45 -2.40 3.72", "C -2.35 -0.03 4.33", "N -1.26 -0.76 3.71", "C -0.80 -1.76 4.67", "H -2.60 0.86 3.78", "H -2.07 0.28 5.35", "H -3.25 -0.65 4.42", "H -1.63 -2.41 4.97", "H -0.01 -2.37 4.25", "H -0.43 -1.27 5.58", "C -1.31 -3.79 1.82", "N -1.67 -2.50 1.19", "C -3.03 -2.24 1.74", "H -0.46 -4.27 1.34", "H -1.09 -3.67 2.88", "H -2.14 -4.50 1.74", "H -3.79 -2.88 1.28", "H -3.05 -2.44 2.82", "H -3.31 -1.20 1.60"], "nearest_atoms_of_the_slab": ["O 0.00 0.00 0.00", "Zr -1.61 1.18 -0.96", "O -2.65 3.08 -0.71", "O -0.08 -2.28 -1.46", "Zr -2.10 -2.80 -1.11", "O -2.70 -0.74 -0.79", "O -0.83 -4.62 -1.05", "Zr 1.06 -4.10 -1.63", "O -3.31 -4.46 -0.59", "O 2.99 -0.68 -0.60", "O 2.97 -4.53 -0.76", "Zr 4.19 -2.60 -1.05", "Zr -4.60 -0.37 -1.60", "O -0.17 2.75 -0.98", "O -5.61 3.91 -0.17", "O 3.61 2.91 -0.69", "O 2.16 1.30 -2.10", "O -6.28 -3.51 -0.14", "Zr -4.54 3.12 -1.64", "O -5.75 1.44 -1.39", "Zr 1.17 -0.67 -1.68", "Zr 1.73 3.31 -1.57", "Zr 4.20 0.87 -1.31", "O 2.30 -2.49 -2.30", "Zr -2.15 -6.28 -1.06", "O -6.51 -0.89 -1.00", "O -4.16 -2.41 -2.04", "O -3.37 1.23 -2.28"]}}, "orbital_levels_from_the_vacuum_eV": {"about": "A thin slab's edges differ from a thick crystal's, and may be those of either face. An empty level within 1.2 eV of the vacuum is left out.", "r²SCAN+rVV10": {"clean_slab_over_the_whole_zone": {"highest_filled": -6.85, "lowest_empty": -2.74}, "free_adsorbate": {"highest_filled": -4.47}, "with_the_adsorbate_on_the_mesh": {"highest_filled": -4.9, "lowest_empty": -1.86, "shares_of_those_on_the_adsorbate": [0.95, 0.74]}}, "HSE06": {"clean_slab_over_the_whole_zone": {"highest_filled": -7.54, "lowest_empty": -2.34}, "free_adsorbate": {"highest_filled": -5.08}, "with_the_adsorbate_on_the_mesh": {"highest_filled": -5.47, "lowest_empty": -1.5, "shares_of_those_on_the_adsorbate": [0.96, 0.7]}}}, "notes_on_the_results": {"doubts": ["It counts as whole, but has 2 Ta–N bonds stretched by over 18%, and so has gone part of the way to a reaction."]}, "runs_below": "They are those on the slab with its adsorbate, and any that ran out of memory. The references' had like inputs, and are left out with their warnings. The first steps were stopped after six on purpose, which the DFT code can call a failure.", "run_times": ["run in the DFT code that needed more memory, 4 runs: 96 to 398 s each on 8 vCPUs (AMD EPYC).", "relaxations with a learned potential, and not DFT (154 atoms): 28 s on one shared H100.", "search for poses with the learned potential PET-MAD-S 1.6.0 and D3 (154 atoms): 2,923 s on 16 vCPUs (AMD EPYC).", "r²SCAN+rVV10 first steps from several poses in the DFT code, 3 runs (154 atoms): 380 to 1,105 s each on 8 vCPUs (AMD EPYC, Intel Xeon).", "r²SCAN+rVV10 relaxation, 4 runs (154 atoms): 190 to 348 s each on 8 vCPUs (AMD EPYC).", "r²SCAN+rVV10 single point, 3 runs (154 atoms): 202 to 623 s each on 16 vCPUs (AMD EPYC, Intel Xeon).", "rev-vdW-DF2 and RPBE single points (154 atoms): 85 s on 8 vCPUs (AMD EPYC).", "HSE06 single point (154 atoms): 18 s on one H200.", "ωB97M-V single point (154 atoms): 43 s on one H200."]}